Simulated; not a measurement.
{"formula": "Ba4SnI4", "space_group": "C2/m", "property": "spin–orbit splittings at the band edges", "method": {"name": "r²SCAN with spin–orbit coupling", "program": "dft", "known_error": "In our tests on 11 semiconductors with no atom heavier than tellurium, r²SCAN's split-off energies were typically 5% under the measured ones (in Carrier and Wei, arXiv:cond-mat/0403409), while its gaps are usually too narrow, and its spin splittings have had only one test against measurement (Sakano et al., arXiv:1205.3005)."}, "notes": ["The bands, and so the gap, were made self-consistent with spin–orbit coupling, with no atom moved.", "The crystal has an inversion, which with time reversal keeps every level twofold, so no band's spins are split.", "Coordinates of k are in the reciprocal axes of the conventional cell."], "caution": "The crystal's structure or ground state is in some doubt; see the notes after the results.", "values": {"r²SCAN_gap_without_the_coupling_eV": 0.36, "r²SCAN_gap_with_the_coupling_eV": 0.34, "valence_top_at": "Γ", "conduction_bottom_at": "zone-boundary point k = (1, 0, 0)", "valence_spin_splitting_meV": 0, "valence_spin_splitting_coefficient_α_eV_Å": 0, "conduction_spin_splitting_meV": 0, "conduction_spin_splitting_coefficient_α_eV_Å": 0}, "structure": {"cell": {"a": 16.791, "b": 5.067, "c": 11.564, "beta": 116.97}, "sites": [["Ba", "4i", 0.1825, 0, 0.2852], ["Ba", "4i", 0.415, 0, 0.1099], ["Sn", "2a", 0, 0, 0], ["I", "4i", 0.2084, 0, 0.8061], ["I", "4i", 0.3904, 0, 0.575]], "relaxed_in": "r²SCAN+rVV10", "starting_structure": "a calculated one from the Alexandria database"}, "ground_state": {"method": "r²SCAN+rVV10", "program": "dft", "energy_above_hull_meV_per_atom": 18, "magnetic_order": "none"}, "notes_on_the_results": {"notes": ["Without the coupling, neither edge is a threefold level that lies clear of the other bands, so no split-off energy is given.", "The remaining notes are on the crystal's structure and ground state.", "In r²SCAN+rVV10, a gap as narrow as this crystal's is often half the real one, or less."]}, "run_times": {"this_property": ["r²SCAN single point, 2 runs (9 atoms): 16 s (24 k-points) and 33 s (108 k-points) on 4 vCPUs (Intel Xeon).", "r²SCAN single point with band energies (9 atoms, 54 k-points, bands at 103 k-points): 28 s on 16 vCPUs (Intel Xeon).", "r²SCAN single point with band energies (9 atoms, 54 k-points, bands at 10 k-points): 23 s on 4 vCPUs (Intel Xeon).", "r²SCAN+SOC single point with band energies (9 atoms, 36 k-points, with a search for the band edges over many further k-points): 48 s on 16 vCPUs (Intel Xeon).", "Together these used 25 vCPU-minutes."]}}